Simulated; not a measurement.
{"series": "On bare amorphous HfO₂, one Hf atom takes one acac after another", "what_changes": "their number", "about": "These values are gathered from the members' own records, and the series may have further members that aren't given here. A pair of members is compared in the methods that have both. The methods disagree on it if two put it in opposite orders, each by more than any stated margin, and it's otherwise too close to tell if one is within that margin. Signs are counted likewise. A percentage is null where the mean size is within the margin. Agreement between methods doesn't show that they're right.", "quantities": [{"quantity": "the energy to take up the last ligand from its acid, in eV", "methods_and_checks": ["A model of a step in thermal atomic layer etching. Materials and reagents are varied systematically, so this pair needn't be a known or workable etch. Each value is the energy of its equation's right side less the left, so a large positive one is a very unfavourable step. What isn't in square brackets is a gas. Each gas is the one written molecule, though some would condense or form dimers, as those of Al and Ga do strongly. Plane-wave PAW DFT, with no zero-point terms. Learned potentials proposed the structures, r²SCAN+rVV10 converged them, and any other method is a single point on those. RPBE has no dispersion term, so can put a state that dispersion binds, as it does a large adsorbed molecule, far too high. This sort missed our check against whether acetylacetone etches oxide powders continuously, a little or not at all, which tests only an order. Over 9 cases, the energy of an atom's whole removal from one flat face in r²SCAN+rVV10 put 7 of 20 like pairs (35%) in the measured order, where the mark was 75% and chance gives 50%. So these energies alone don't tell which oxides an acid etches. No other acid was tested. Split afterwards, 4 of 6 pairs of one valence were right, but only 3 of the other 14. The likely reason is that these energies lack the entropy of the gas that is used up, and so favour a metal that takes more ligands. With two or more ligands on the atom, one search alone can miss a far lower form. "], "members": [{"member": "1", "note": "[surface] + Hacac → [Hf with 1 acac, 1 H]. acac is acetylacetonate. Its own record lists a doubt.", "r²SCAN+rVV10": -3.21, "HSE06-D3(BJ)": -3.22, "rev-vdW-DF2": -2.75, "RPBE": -1.45, "ωB97M-V": -3.36}, {"member": "2", "note": "[Hf with 1 acac, 1 H] + Hacac → [Hf with 2 acac, 2 H]. acac is acetylacetonate. By a learned potential, the surface with 2 acac on its Hf atom and 2 H on its O atoms is metastable by about 0.7 eV. Its own record lists a doubt.", "r²SCAN+rVV10": -1.61, "HSE06-D3(BJ)": -1.61, "rev-vdW-DF2": -1.2, "RPBE": 0.51, "ωB97M-V": -1.78}, {"member": "3", "note": "[Hf with 2 acac, 2 H] + Hacac → [Hf with 3 acac, 3 H]. With 3 acac, the Hf atom has moved 2.8 Å from its site, and is already partly removed. With 3 acac, a ligand is mainly bonded to a neighbouring Hf atom. acac is acetylacetonate. By a learned potential, the surface with 2 acac on its Hf atom and 2 H on its O atoms is metastable by about 0.7 eV. Its own record lists a doubt.", "r²SCAN+rVV10": -1.24, "HSE06-D3(BJ)": -1.15, "rev-vdW-DF2": -1.15, "RPBE": -0.45, "ωB97M-V": -1.21}, {"member": "4", "note": "[Hf with 3 acac, 3 H] + Hacac → [Hf with 4 acac, 4 H]. With 3 acac, the Hf atom has moved 2.8 Å from its site, and is already partly removed. With 3 acac, a ligand is mainly bonded to a neighbouring Hf atom. With 4 acac, the Hf atom has moved 5.6 Å from its site, and is already partly removed. acac is acetylacetonate. By a learned potential, the surface with 4 acac on its Hf atom and 4 H on its O atoms is metastable by about 0.3 eV. Its own record lists a doubt.", "r²SCAN+rVV10": -0.82, "HSE06-D3(BJ)": -0.68, "rev-vdW-DF2": -0.6, "RPBE": 0.44, "ωB97M-V": -0.94}], "agreement": {"margin": 0.03, "all methods but RPBE": {"on_each_member's_sign": {"agree": 4, "disagree": 0}, "on_each_pair's_order": {"agree": 6, "disagree": 0}}, "all methods": {"on_each_member's_sign": {"agree": 2, "disagree": 2}, "on_each_pair's_order": {"agree": 4, "disagree": 2}}, "HSE06-D3(BJ) against r²SCAN+rVV10": {"on_each_member's_sign": {"agree": 4, "disagree": 0}, "on_each_pair's_order": {"agree": 6, "disagree": 0}, "mean_difference": 0.055, "mean_absolute_difference_as_percent_of_the_mean_size": 3.5, "mean_absolute_difference_in_changes_between_members_as_percent_of_their_mean_size": 7.2}, "rev-vdW-DF2 against r²SCAN+rVV10": {"on_each_member's_sign": {"agree": 4, "disagree": 0}, "on_each_pair's_order": {"agree": 6, "disagree": 0}, "mean_difference": 0.295, "mean_absolute_difference_as_percent_of_the_mean_size": 17.2, "mean_absolute_difference_in_changes_between_members_as_percent_of_their_mean_size": 17.2}, "ωB97M-V against r²SCAN+rVV10": {"on_each_member's_sign": {"agree": 4, "disagree": 0}, "on_each_pair's_order": {"agree": 6, "disagree": 0}, "mean_difference": -0.102, "mean_absolute_difference_as_percent_of_the_mean_size": 6.8, "mean_absolute_difference_in_changes_between_members_as_percent_of_their_mean_size": 8.4}, "RPBE against r²SCAN+rVV10": {"on_each_member's_sign": {"agree": 2, "disagree": 2}, "on_each_pair's_order": {"agree": 4, "disagree": 2}, "mean_difference": 1.48, "mean_absolute_difference_as_percent_of_the_mean_size": 86.2, "mean_absolute_difference_in_changes_between_members_as_percent_of_their_mean_size": 59.5}}}]}